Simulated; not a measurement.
{"formula": "Cs2EuMgSb2", "space_group": "P-4m2", "property": "magnetic ordering temperature, exchange couplings and magnons", "method": {"name": "r²SCAN+U (U = 5.4 eV on Eu) linear response, with a classical Monte Carlo", "program": "The DFT code and UppASD 6.0.2", "known_error": "It gave 0.5 to 2.9 times the measured one, and came within a quarter for none."}, "notes": ["The spins are turned slightly, with all the electrons free to relax, and the energy is mapped on E = −Σ J e·e over pairs of unit vectors, so a positive J favours parallel spins.", "The magnons are from linear spin-wave theory without anisotropy.", "The Curie–Weiss temperature is much rougher than an ordering temperature, and can have the wrong sign where couplings compete.", "A coupling's neighbours are the number of such pairs that an atom of its first site has, on average.", "With the same couplings, quantum spins S would have mean-field and Curie–Weiss temperatures (S + 1)/S times as large as these classical ones.", "The model leaves out the spins' dipolar energy, which matters where they order at a few kelvin.", "With a U the couplings and magnons may still be too strong. Classical spins order too low, which can hide that in the temperature.", "The values leave out spin–orbit coupling.", "The remaining notes are on the crystal's structure and ground state.", "r²SCAN can make the volume of a compound of divalent Eu 5% too small.", "r²SCAN puts europium's filled 4f states too high, so the real gap may be much wider than r²SCAN's.", "The ground state's two gaps alone don't show whether spin–orbit coupling has inverted the bands.", "With spin–orbit coupling a gap in r²SCAN+rVV10 is usually too narrow, unless the bands are inverted, so it needn't be nearer the real one than the gap without.", "r²SCAN+rVV10 can choose the wrong magnetic order, or give one to a crystal that really has none."], "caution": "Some of these results are doubtful; see the notes after them.", "values": {"neel_temperature_K": 12, "mean_field_temperature_K": 24, "curie_weiss_temperature_K": -28, "model_keeps_the_order": true, "magnon_bandwidth_meV": 1.7, "fastest_magnon_speed_km_per_s": 0.95, "slowest_magnon_speed_km_per_s": 0.21, "mean_spins_with_what_they_induce_μB": {"Eu": 7.02}, "chief_couplings": [{"pair": "Eu–Eu", "distance_Å": 5.23, "neighbours": 4, "spins": "opposed", "J_meV": -1.66}, {"pair": "Eu–Eu", "distance_Å": 7.39, "neighbours": 4, "spins": "parallel", "J_meV": -0.08}, {"pair": "Eu–Eu", "distance_Å": 8.87, "neighbours": 2, "spins": "parallel", "J_meV": 0.02}, {"pair": "Eu–Eu", "distance_Å": 10.45, "neighbours": 4, "spins": "parallel", "J_meV": -0.1}]}, "structure": {"cell": {"a": 5.225, "c": 8.867}, "sites": [["Cs", "2g", 0, 0.5, 0.3622], ["Eu", "1a", 0, 0, 0], ["Mg", "1b", 0.5, 0.5, 0], ["Sb", "2g", 0, 0.5, 0.8088]], "relaxed_in": "r²SCAN+rVV10", "starting_structure": "a calculated one from the Open Quantum Materials Database"}, "ground_state": {"method": "r²SCAN+rVV10", "program": "dft", "energy_above_hull_meV_per_atom": 10, "magnetic_order": "antiferromagnetic"}, "notes_on_the_results": {"notes": ["Europium's couplings are weak, so they can be sensitive to the PAW data, to the U, and to the orbitals on which that acts, which here are orthogonalised pseudo-atomic ones.", "In this calculation it is an insulator.", "All of one atom's couplings add up to: Eu +6.16 meV. In such a sum each counts as positive where it favours this order. The model fades them out between 7 and 14 Å, and each sum is of the faded ones, though the chief couplings are given whole. In the model, parallel spins lie 6.7 meV per spin above this order, with the structure held.", "In the model this order is stable against every small turn, so no spiral, canting or other order lies lower.", "In one direction its order has next to no stiffness, since its layers or chains are hardly coupled or since couplings cancel, and a lone layer or chain of such spins never quite orders. So the Monte Carlo's figure is only an estimate: the temperature at which the order spreads across the finite sample that was simulated, or across one of its layers. Whether and where the real crystal orders would depend on its anisotropy and on quantum fluctuations, which are left out.", "The response is on a k-mesh of 54 points, with a smearing of 0.05 eV."]}, "run_times": {"this_property": ["r²SCAN+U single point (12 atoms, 36 k-points, spin-polarised, light settings): 24 s on 4 vCPUs (Intel Xeon).", "r²SCAN+U single point with exchange couplings (12 atoms, 54 k-points, spin-polarised): 2.4 min on 16 vCPUs (Intel Xeon).", "UppASD, classical Heisenberg Monte Carlo temperature scan with the model's ground state and spin waves (2 spins and 46 couplings per cell, supercells of some thousands of spins): 3.1 min on 2 vCPUs (AMD EPYC).", "Together these used 45 vCPU-minutes."]}}